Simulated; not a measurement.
{"formula": "CoPt", "space_group": "P4/mmm", "property": "dilute substitutional solute", "of": {"solute": "W"}, "method": {"name": "r²SCAN supercell, relaxed in a fixed cell and corrected for its strain", "program": "dft", "known_error": "In pure non-magnetic metals, plain r²SCAN missed 22 measured heats of solution by 0.13 eV on average and up to 0.5, 32 changes of volume by 0.6 Å³ and up to 3.8, with transition metals' the worst, and 18 bindings with a vacancy by 0.07 eV and up to 0.2, and all three heats at saturation were 0.3 to 0.7 eV too high; no compound was checked; no magnet was checked in this functional."}, "notes": ["Those differ slightly, which adds to the error of any difference between the runs, and can by itself fail a check.", "One atom of W took the place of one of Co or Pt in a ferromagnetic supercell of 64 atoms that repeats every 10.6 Å, and the atoms were relaxed in the fixed cell. Each of two unlike sites was calculated.", "No site between the atoms was calculated. Each relaxation kept its starting symmetry, so a lower form with less would have been missed. Zero-point motion and the entropy of vibrations are left out.", "The values leave out spin–orbit coupling.", "The remaining notes are on the crystal's structure and ground state.", "r²SCAN puts the magnetic metals Cr, Fe and Co too low in energy beside many of their compounds, so one that has been made can seem unstable, most of all where that element is among its competing phases.", "r²SCAN can give a metal moments that are too large, or that the real one lacks, and can choose the wrong order."], "structure": {"cell": {"a": 2.675, "c": 3.732}, "sites": [["Co", "1a", 0, 0, 0], ["Pt", "1d", 0.5, 0.5, 0.5]], "relaxed_in": "r²SCAN", "starting_structure": "a measured one from the Crystallography Open Database"}, "values": {"replaces": "Co", "heat_of_solution_from_its_element_eV": -0.36, "chemical_potential_of_the_replaced_atom_for_that_heat_from_its_element_eV": -0.1, "heat_of_solution_at_saturation_eV": 0.32, "change_of_volume_Å3_per_solute_atom": 4.6, "solute_moment_μB": -0.3}, "ground_state": {"method": "r²SCAN", "program": "dft", "energy_above_hull_meV_per_atom": 2, "magnetic_order": "ferromagnetic"}, "notes_on_the_results": {"notes": ["Its heat of solution on Co is −0.36 eV, counted from bcc W (space group Im-3m), so dissolving it gives off heat. That is for the growth of the host that favours the solute most, with a chemical potential, counted from the element at 0 K, of −0.10 eV for Co, in equilibrium with solid CoPt₂ from Alexandria. It would be 0.88 eV on Pt, in the growth that favours each. At saturation the heat on Co is 0.32 eV, with chemical potentials, counted from the elements at 0 K, of −0.68 eV for W and −0.10 eV for Co, in equilibrium with solid Co₃Pt from the Materials Project and solid WPt₂ from the Materials Project. The higher that is, the less dissolves.", "Relaxing moves the nearest atoms: 8 Pt by 0.01 Å outwards on average; 4 Co by 0.02 Å outwards on average. By the cell's stress and the host's bulk modulus, each atom of W would swell the crystal by 4.6 Å³, or 35% of a mean atom's volume. For the fixed cell's strain, 0.01 eV has been taken off its energy there. The W has a moment of 0.33 μB, against the host's. It changes the crystal's net moment by −4.29 μB."]}, "run_times": {"this_property": ["Choice of a supercell: 5 s on 16 vCPUs (Intel Xeon).", "r²SCAN single point, 3 runs (2 atoms, 6,144 k-points, spin-polarised): 11 to 41 s each on 4 vCPUs, summing to 93 s.", "r²SCAN single point, 4 runs (64 atoms, spin-polarised): from 51 s (16 k-points) to 4.8 min (192 k-points) on 16 vCPUs (AMD EPYC), summing to 11 min.", "r²SCAN relaxation in a fixed cell, 4 runs (64 atoms, 16 k-points, spin-polarised): from 69 s (5 steps) to 77 s (4 steps) on 16 vCPUs (AMD EPYC), summing to 4.9 min.", "r²SCAN single point, 2 runs (64 atoms, 16 k-points, spin-polarised): 3.5 to 3.9 min each on 16 vCPUs (AMD EPYC).", "Together these used 6.3 vCPU-hours.", "Its runs, timed or not, include those on the perfect crystal, but not any shared ones behind its elements' energies and its competing phases."]}}